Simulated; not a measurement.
{"formula": "AuCl", "space_group": "I4_1/amd", "property": "phonon spectrum", "method": {"name": "harmonic phonons by finite displacements in r²SCAN+rVV10", "program": "Our DFT code for the forces and phonopy 4.13 for the interpolation, with our own scripts for the force constants and sums", "known_error": "In our tests of r²SCAN, 11 of 136 crystals with a measured structure had an imaginary mode, and in 7 crystals whose lowest mode was at 20i to 73i cm⁻¹, VASP's lay within 9 cm⁻¹ of it."}, "notes": ["The force constants are from frozen waves at 7 distinct wavevectors, on a superlattice that is at least 13 Å across.", "The LO–TO splitting is from Born charges and ε∞ found by perturbation theory in our DFT code with r²SCAN.", "The zone's boundary is listed only where a wave doubles the cell.", "The dispersion's lines are in the reciprocal axes of the conventional cell, and run from Γ up to the wave that doubles the primitive cell. A point with * is interpolated, which is least sure for the lowest branches, and can make a real mode imaginary. At ζ = 0 the longitudinal modes have their shift for that direction.", "A negative frequency is an imaginary one.", "Wavevectors q are in the reciprocal axes of the conventional cell.", "The values leave out spin–orbit coupling.", "The remaining notes are on the crystal's structure and ground state.", "In our tests on compounds of Rh, Ir, Pd, Pt or Au with oxygen or a halogen, the gap in r²SCAN+rVV10 was typically 30 to 50% narrower than HSE06's, which may itself be too wide.", "With spin–orbit coupling a gap in r²SCAN+rVV10 is usually too narrow, so it needn't be nearer the real one than the gap without."], "caution": "Some of these results are doubtful; see the notes after them.", "values": {"has_imaginary_modes": true, "most_imaginary_frequency_cm-1": -18, "most_imaginary_at": "q = (0, 0, 1)", "highest_frequency_cm-1": 331, "optical_frequencies_at_gamma_cm-1": [42, 42, 44, 48, 50, 50, 58, 67, 74, 107, 107, 111, 111, 277, 286, 286, 293, 313, 319, 319, 327], "frequencies_at_zone_boundary_cm-1": {"q = (0, 0, 1)": [-18, -18, 28, 28, 38, 38, 39, 39, 44, 44, 46, 46, 71, 71, 151, 151, 280, 280, 286, 286, 318, 318, 326, 326], "q = (1/2, 1/2, 0)": [19, 19, 37, 37, 39, 39, 43, 43, 45, 45, 56, 56, 108, 108, 109, 109, 284, 284, 300, 300, 314, 314, 320, 320], "q = (1/2, 0, 1/2)": [23, 25, 28, 35, 37, 40, 43, 45, 48, 51, 56, 70, 74, 83, 131, 132, 280, 286, 291, 296, 313, 318, 319, 327]}, "dispersion_cm-1": {"(ζ, 0, 0)": {"ζ = 0": [0, 0, 0, 42, 42, 44, 48, 50, 51, 58, 67, 74, 107, 107, 111, 112, 277, 286, 286, 293, 313, 319, 327, 327], "ζ = 1/4*": [7, 8, 23, 41, 42, 44, 46, 47, 49, 55, 62, 72, 99, 103, 115, 118, 278, 286, 288, 296, 313, 319, 324, 326], "ζ = 1/2": [13, 17, 35, 37, 40, 41, 42, 45, 47, 50, 53, 67, 80, 83, 131, 132, 279, 286, 289, 299, 314, 319, 320, 325], "ζ = 3/4*": [13, 27, 29, 29, 34, 39, 40, 42, 44, 45, 48, 57, 64, 73, 146, 146, 279, 284, 286, 292, 317, 319, 323, 325], "ζ = 1": [-18, -18, 28, 28, 38, 38, 39, 39, 44, 44, 46, 46, 71, 71, 151, 151, 280, 280, 286, 286, 318, 318, 326, 326]}, "(ζ, ζ, 0)": {"ζ = 0": [0, 0, 0, 42, 42, 44, 48, 50, 51, 58, 67, 74, 107, 107, 111, 112, 277, 286, 286, 293, 313, 319, 327, 327], "ζ = 1/8*": [5, 8, 15, 42, 43, 44, 47, 48, 49, 57, 65, 73, 107, 107, 110, 112, 278, 286, 287, 294, 313, 319, 326, 327], "ζ = 1/4*": [10, 16, 29, 39, 43, 43, 44, 44, 47, 53, 58, 68, 108, 108, 110, 111, 280, 285, 291, 297, 313, 317, 324, 325], "ζ = 3/8*": [15, 21, 36, 38, 40, 41, 41, 42, 49, 49, 50, 62, 108, 108, 109, 109, 282, 285, 296, 300, 314, 316, 321, 322], "ζ = 1/2": [19, 19, 37, 37, 39, 39, 43, 43, 45, 45, 56, 56, 108, 108, 109, 109, 284, 284, 300, 300, 314, 314, 320, 320]}, "(0, 0, ζ)": {"ζ = 0": [0, 0, 0, 42, 42, 44, 48, 50, 50, 58, 68, 74, 107, 107, 111, 111, 277, 286, 286, 293, 318, 319, 319, 327], "ζ = 1/4*": [5, 5, 23, 41, 41, 44, 48, 49, 49, 54, 70, 72, 87, 87, 127, 127, 281, 286, 286, 286, 319, 319, 323, 325], "ζ = 1/2": [10, 10, 37, 37, 37, 43, 44, 47, 47, 47, 64, 64, 68, 75, 140, 140, 276, 286, 286, 290, 319, 319, 319, 329], "ζ = 3/4*": [6, 6, 29, 29, 36, 40, 43, 44, 44, 45, 48, 48, 68, 76, 148, 148, 274, 286, 286, 290, 319, 319, 319, 330], "ζ = 1": [-18, -18, 28, 28, 38, 38, 39, 39, 44, 44, 46, 46, 71, 71, 151, 151, 280, 280, 286, 286, 318, 318, 326, 326]}}, "density_of_states": {"bin_width_cm-1": 20, "percent_of_modes": [4, 17, 25, 8, 4, 2, 6, 1, 0, 0, 0, 0, 0, 2, 15, 11, 6], "percent_imaginary": 0.1}, "mean_frequency_cm-1": null, "zero_point_energy_meV_per_atom": null, "vibrational_entropy_J_per_K_mol_atoms": null, "isochoric_heat_capacity_J_per_K_mol_atoms": null}, "structure": {"origin_choice": 2, "cell": {"a": 6.723, "c": 8.588}, "sites": [["Au", "8c", 0, 0, 0], ["Cl", "8e", 0, 0.25, 0.1844]], "relaxed_in": "r²SCAN+rVV10", "starting_structure": "a calculated one from the Materials Project"}, "ground_state": {"method": "r²SCAN+rVV10", "program": "our DFT code", "energy_above_hull_meV_per_atom": 9, "magnetic_order": "none"}, "notes_on_the_results": {"notes": ["There are imaginary modes at 1 of the 7 wavevectors that were calculated. The lowest calculated mode is 18i cm⁻¹ at the zone-boundary point q = (0, 0, 1). It has 99% of its kinetic energy on Cl, and moves the atoms mostly perpendicular to c. Cl moves furthest. So the crystal would probably distort at 0 K, unless zero-point motion prevents it. Heat can make such a structure stable, which harmonic phonons can't show.", "The optical frequencies at Γ are without the shift of the longitudinal modes, which takes none above the highest.", "The sums over the modes don't count as values, since they need every mode to be real. With every imaginary mode taken as a real one of the same size, the sums over the zone give a mean frequency of 139 cm⁻¹, a zero-point energy of 25.9 meV per atom, and at 298 K an entropy of 46.6 and a heat capacity of 23.5 J/(K·mol of atoms). The lowest gap in the spectrum runs from 151 to 273 cm⁻¹."]}, "run_times": {"this_property": ["Our DFT code, r²SCAN+rVV10 single point, 7 runs (8 atoms, 128 k-points): 10 to 24 s each on 4 vCPUs (AMD EPYC), summing to 2.2 min.", "Our DFT code, r²SCAN+rVV10 single point, 23 runs: from 10 s (16 atoms, 64 k-points) to 39 s (32 atoms, 32 k-points) on 16 vCPUs, summing to 8.2 min.", "Our DFT code, r²SCAN DFPT permittivity and Born charges with their ground state (8 atoms, 72 k-points, 6×6×6 k-mesh for the density and further k-points of its own for the field's response): 85 s on 4 vCPUs (AMD EPYC).", "phonopy, phonon spectrum and thermal properties from given force constants (8 atoms): 2 s on 4 vCPUs (Intel Xeon).", "phonopy, phonon density of states from given force constants (8 atoms): 3 s on 4 vCPUs (Intel Xeon).", "phonopy, phonon dispersion from given force constants (8 atoms): 2 s on 4 vCPUs (Intel Xeon).", "Together these used 2.5 vCPU-hours."]}}